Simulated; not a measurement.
{"fragment": "CuCl", "formula": "CuCl", "face": "θ-CuAl₂(101)", "about": "Part of a network of reactions for the thermal atomic layer deposition of CuAl2 on itself. The slab was cut from the crystal at rev-vdW-DF2's lattice (a = 6.044, c = 4.870 Å), and is 6.3 Å thick, with its lowest 42% of atoms held and Al and Cu outermost. In rev-vdW-DF2 its surface energy is 20% above that of the lowest face that was tried, (001), at chemical potentials midway between those of the film's equilibria with its two neighbouring solids. In rev-vdW-DF2's tests of this slab with Cl, CO and an adatom, a finer k-mesh than the energies' moved an energy of adsorption by up to 0.03 eV (2.5%), a wider cell (where the site was the same) by 0.01 eV (1.1%), and more held layers by 0.11 eV (10.4%), where the percentages are of those energies' mean size. By rev-vdW-DF2's static energies this ending would take up more Al even at the film's Al-poor limit, so a lone fragment here binds to a face that would probably be partly covered. The film is taken to be this form of the crystal, though it may grow in another, or be amorphous.", "method": "Plane-wave PAW DFT. rev-vdW-DF2 made the structures and vibrations, from starts that learned potentials proposed, and r²SCAN+rVV10, optB88-vdW and RPBE are single points on those structures. optB88-vdW is close kin to rev-vdW-DF2, so their agreement shows little, and RPBE has no dispersion, so it binds large fragments too weakly. A star marks what is adsorbed. Each fragment is alone in its cell on a clean face, where a film that grows is crowded and rough. Energies are electronic, with no zero-point energy unless they say so. The slab is Al48Cu24, with its lowest 30 atoms held, in a cell of 1.41 nm² by 22.5 Å, with a dipole correction. Its k-mesh is 2×2 shifted for structures and 3×3 shifted for energies, which are extrapolated from a Gaussian smearing of 0.2 eV. Each energy had a search for lower electronic states. rev-vdW-DF2's also tested for a magnet, and the other methods have spin only where it found one. Free molecules and solids were relaxed in rev-vdW-DF2 too, in cells and meshes of their own, and each method has one cutoff for them and the slab. Atoms count as bonded within 1.22 times the sum of their covalent radii plus 0.1 Å, and hollows of different stacking aren't told apart. Wavenumbers are with the slab held still, so by the reduced mass the stretch of a bond to one of its atoms is too low, by up to about half where that atom is much the lighter.", "search": "The learned potential PET-MAD relaxed 40 starts, which were made by bringing the free molecule down onto the face, and as that could put its centre on the slab, 24 more that were docked. It then tried 16 changes to the lowest. Another learned potential relaxed 48 more starts. DFT relaxed 2 of the proposed structures.", "known_errors": ["Against 9 binding energies of H, O and small molecules on Ru, Rh and Ir, derived from measurements, the mean absolute error was 0.33 eV (29% of the mean size) in rev-vdW-DF2, 0.49 (43%) in r²SCAN+rVV10, 0.33 (29%) in optB88-vdW and 0.29 (25%) in RPBE. In rev-vdW-DF2, all of them were too strong. RPBE's error is mostly that of NH₃ and two alkanes, which it binds too weakly or not at all. In rev-vdW-DF2, 7 differences between them of over 0.2 eV (0.61 on average) were 25% off, and 100% had the right sign. So rev-vdW-DF2 missed our pass mark (0.2 eV and 25%, with differences under 50% off and 85% right in sign). Trends between faces are barely tested. No measured case had a halogen, a precursor or a large ligand, or was on Mo or a compound.", "In all 26 whole reactions that were checked against tabulated enthalpies (of metal halides, carbonyls and RuO₄), all four methods put the way from the gaseous precursor to the film too far uphill, by a mean 1.6 to 1.9 eV a molecule (47% to 57% of the mean size). Their spread doesn't show this error, and how it's shared among the steps is unknown.", "A random 75 early fragments were searched again, about three times as hard and from another seed. In rev-vdW-DF2 that found a state over 0.1 eV lower (3% of a mean formation energy) in 6 of them, by at most 0.8 eV. The larger ones among them had had about 50 to 65 starts on PET-MAD, where later ones have 112."], "first_starts_that_became_something_else_on_PET-MAD": {"Cu* + Cl*": 21}, "adsorption_energy_eV": {"reaction": "CuCl(g) → CuCl*", "rev-vdW-DF2": -3.48, "r²SCAN+rVV10": -4.01, "optB88-vdW": -3.44, "RPBE": -2.79, "range": "1.22 eV, 36% of their mean size (0.57 eV without RPBE)", "signs": "agree"}, "formation_energy_eV": {"reaction": "Cu(solid) + HCl(g) → CuCl* + 0.5 H2(g)", "rev-vdW-DF2": -1.39, "r²SCAN+rVV10": -1.54, "optB88-vdW": -1.42, "RPBE": -1.16, "range": "0.38 eV, 28% of their mean size (0.15 eV without RPBE)", "signs": "agree"}, "desorption": {"about": "Whole, by detailed balance with an ideal gas, assuming that every collision sticks with no barrier, on 15 sites a nm². It may react sooner. The adsorbate's atoms vibrate harmonically on a rigid slab, with imaginary modes and those under 50 cm⁻¹ raised to that, which understates the entropy of what is loosely bound.", "°C": [200, 300, 400], "rev-vdW-DF2_zero_point_change_on_adsorbing_eV": 0.02, "free_energy_of_adsorption_at_10_Pa_eV": {"rev-vdW-DF2": [-2.29, -2.05, -1.82], "r²SCAN+rVV10": [-2.82, -2.58, -2.35], "optB88-vdW": [-2.25, -2.01, -1.78], "RPBE": [-1.6, -1.37, -1.13]}, "log10_rate_constant_per_s": {"rev-vdW-DF2": [-20.5, -14.2, -9.8], "r²SCAN+rVV10": [-26.1, -18.8, -13.7], "optB88-vdW": [-20.1, -13.8, -9.5], "RPBE": [-13.2, -8.1, -4.6], "range": [12.9, 10.7, 9.1], "range_without_RPBE": [6.0, 5.0, 4.2]}}, "in_rev-vdW-DF2": {"bonded": "Cu to 5 Al and 1 Cu; Cl to 1 Al", "bonds_to_the_slab_Å": {"Cu1–Al(s)": [2.42, 2.5, 2.6, 2.68, 2.81], "Cu1–Cu(s)": [2.51], "Cl2–Al(s)": [2.28]}, "own_bonds_Å": {"Cu1–Cl2": 2.37}, "bader_charge_e": -1.45, "bader_charges_e": {"Cu1": -0.71, "Cl2": -0.74}, "work_function_eV": {"clean": 4.6, "with_it": 4.7}, "d_band_centre_of_the_bonded_atoms_when_clean_eV": -3.3, "largest_move_of_a_slab_atom_Å": 0.15, "wavenumbers_cm-1": "65 90 110 112 174 260", "poses_and_their_eV_above_it_on_the_structures_mesh": [["Cu to 5 Al and 1 Cu; Cl to 1 Al", 0.0], ["Cu to 5 Al and 1 Cu; Cl to 1 Al", 0.31]], "structure_Å": "Cu1 0.00 0.00 0.41; Cl2 -1.05 -1.39 2.01; Al(s) 0.34 0.23 -1.98; Al(s) 1.38 -2.18 -0.70; Al(s) -1.71 1.68 -0.60; Cu(s) 2.41 0.12 -0.27; Al(s) -2.08 -1.63 -0.02; Al(s) 1.04 2.24 0.02"}, "run_times": ["a search for a fragment's poses with the learned potential PET-MAD (74 atoms): 239 s on 16 vCPUs (AMD EPYC).", "relaxations with a learned potential, and not DFT (74 atoms): 10 s on one shared H100.", "rev-vdW-DF2 relaxation of a slab, 3 runs (72 to 74 atoms): 53 to 260 s each on 16 vCPUs (AMD EPYC, Intel Xeon).", "rev-vdW-DF2 single point on a slab, with a search for lower electronic states, 3 runs (72 to 74 atoms): 18 to 276 s each on 16 vCPUs (AMD EPYC, Intel Xeon).", "r²SCAN+rVV10 single point on a slab, with a search for lower electronic states, 2 runs (72 to 74 atoms): 89 to 152 s each on 16 vCPUs (AMD EPYC, Intel Xeon).", "optB88-vdW single point on a slab, with a search for lower electronic states, 2 runs (72 to 74 atoms): 28 to 121 s each on 16 vCPUs (AMD EPYC, Intel Xeon).", "RPBE single point on a slab, with a search for lower electronic states, 2 runs (72 to 74 atoms): 21 to 36 s each on 16 vCPUs (AMD EPYC).", "rev-vdW-DF2 force constants of an adsorbate by finite differences in the DFT code (74 atoms): 165 s on 16 vCPUs (AMD EPYC)."]}